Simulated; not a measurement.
{"formula": "Sr2Au3In5", "space_group": "Cmc2_1", "property": "Mössbauer parameters", "of": {"nucleus": "197Au"}, "method": {"name": "r²SCAN", "program": "dft", "known_error": "Those of linear gold(I) were 11 to 38% too small, and those of square-planar gold(III) up to 1.9 mm/s off, most of all where the measured one is near zero."}, "notes": ["Spin–orbit coupling is left out, which can move the gradients at and beside Au and In. In our tests it moved some heavy elements' by next to nothing, and Bi's in Bi₂Se₃ by over half.", "The line was fitted to shifts from −1.47 to +2.45 mm/s, so one outside that range may be further off."], "structure": {"cell": {"a": 4.738, "b": 27.347, "c": 7.56}, "sites": [["Sr", "4a", 0, 0.019, 0], ["Sr", "4a", 0, 0.3247, 0.0479], ["Au", "4a", 0, 0.1087, 0.7396], ["Au", "4a", 0, 0.2737, 0.5563], ["Au", "4a", 0, 0.4516, 0.791], ["In", "4a", 0, 0.1007, 0.3521], ["In", "4a", 0, 0.2079, 0.2548], ["In", "4a", 0, 0.2063, 0.8525], ["In", "4a", 0, 0.377, 0.5124], ["In", "4a", 0, 0.4467, 0.1759]], "relaxed_in": "r²SCAN", "starting_structure": "a calculated one from the Alexandria database"}, "values": {"sites": {"Au1": {"isomer_shift_mm_per_s": null, "quadrupole_splitting_mm_per_s": 2.37, "Vzz_1e21_V_per_m2": 22.2, "asymmetry": 0.19, "Vzz_axis": "at 87° to its shortest bond (to In)"}, "Au2": {"isomer_shift_mm_per_s": null, "quadrupole_splitting_mm_per_s": -0.5, "Vzz_1e21_V_per_m2": -4.69, "asymmetry": 0.25, "Vzz_axis": "along a"}, "Au3": {"isomer_shift_mm_per_s": null, "quadrupole_splitting_mm_per_s": 1.2, "Vzz_1e21_V_per_m2": 11.3, "asymmetry": 0.19, "Vzz_axis": "towards a neighbouring In"}}}, "ground_state": {"method": "r²SCAN", "program": "dft", "energy_above_hull_meV_per_atom": 13, "magnetic_order": "none"}, "notes_on_the_results": {"notes": ["The parameters are for atoms at rest. Velocities are for the γ ray of 77.3 keV. The splitting has the sign of eQVzz, for the ground level's tabulated quadrupole moment Q of +547 mb (Stone, IAEA, INDC(NDS)-0833, 2021). A site's number counts its element's sites in the structure's order.", "At Au1 the isomer shift comes out as +4.29 mm/s.", "At Au2 the isomer shift comes out as +3.11 mm/s.", "At Au3 the isomer shift comes out as +3.83 mm/s.", "By Löwdin's projections in the DFT code, Au1's d orbitals hold 9.63 electrons, and dxy + dx²−y² − (dxz + dyz)/2 − dz² is −0.02, with z along the axis of Vzz; Au2's d orbitals hold 9.60 electrons, and dxy + dx²−y² − (dxz + dyz)/2 − dz² is +0.03, with z along the axis of Vzz; Au3's d orbitals hold 9.62 electrons, and dxy + dx²−y² − (dxz + dyz)/2 − dz² is 0.00, with z along the axis of Vzz. These counts move charge from anions to cations, so they compare only between sites with like neighbours, and to about 0.03 electron. A positive imbalance makes Vzz more positive, but uneven p orbitals, which aren't counted, often outweigh it.", "The isomer shift is against a source in Pt, from the density at the nucleus by a straight line that is fitted to the measured shifts of 12 sites. It misses those by nearly a fifth of their range, so the shift isn't given as a value."]}, "run_times": {"this_property": ["r²SCAN single point with electric field gradients (20 atoms, 450 k-points): 4.1 min on 16 vCPUs (Intel Xeon).", "r²SCAN single point with electric field gradients on a coarser k-mesh as a check (20 atoms, 288 k-points): 5.6 min on 4 vCPUs (Intel Xeon).", "r²SCAN single point (20 atoms, 288 k-points): 43 s on 16 vCPUs (AMD EPYC).", "Together these used 1.7 vCPU-hours."]}}